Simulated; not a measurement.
{"material": "Hf0.5Zr0.5O2 with Al on 12.5% of the cation sites and compensating vacancies on 3.12% of the O sites, as a (001) film at -2% biaxial strain", "wanted": "its permittivity, stiffness and piezoelectric constants", "series": ["Hf0.5Zr0.5O2 with 2n Al on cation sites and n anion vacancies, in a cell of 32 formula units, as a (001) film at -2% strain: the number n changes", "Hf0.5Zr0.5O2 with 4 Al on cation sites and 2 anion vacancies, in a cell of 32 formula units, as a (001) film: the strain changes", "Fluorite oxides with 4 Al on cation sites and 2 anion vacancies, in a cell of 32 formula units, as a (001) film at -2% strain: the host changes", "Hf0.5Zr0.5O2 with 4 X on cation sites and 2 anion vacancies, in a cell of 32 formula units, as a (001) film at -2% strain: the element X changes"], "method": "Plane-wave PAW DFT in our DFT code, at 0 K, in a neutral periodic cell of 32 formula units, Hf14Zr14Al4O62, with a smooth cutoff centred at 570 eV (510 in HSE06). Structures were searched with the learned potential PET-MAD, and relaxed on the forces of r²SCAN+rVV10. The cations are in one fixed quasi-random arrangement. Vacancies and guest anions are on the lowest sites that a search of each stress-free phase found. The search for the tetragonal phase leans against forms in which Hf and Zr lose their eighth bond, so such a form can lie lower. The film is a bulk cell with no surfaces, whose plane is held at this strain from the same composition's stress-free polar phase (positive is tensile). It can stretch and shear out of that plane. The other phases are clamped to that plane, each in the lowest of the orientations that fit it best. One that wasn't found may last in an orientation that fits less well. Values in r²SCAN, PBEsol and LDA are each relaxed again in that functional, on its own lattice. Gaps are between the last filled and the first empty level on four k-points that include Γ, after a search for lower electronic states, and HSE06's are on the r²SCAN+rVV10 structures. Optical permittivities and Born charges are by perturbation theory, on k-points that our DFT code refines. The ions' harmonic response, the stiffness and the Berry phases are by finite differences on the k-point (¼, ¼, ¼).", "definitions": "Permittivities are relative and at fixed strain, stiffnesses are at fixed field, and piezoelectric constants are the proper ones. All are those of one domain, with no part from moving walls, hopping defects or a change of phase. Axes 1, 2 and 3 are x, y and z, which lie along or near each cell's a, b and c. In the polar phase a is the long axis, and c points along the polarisation as counted from the fluorite structure. The tetragonal phase has a cell like the fluorite's, and its fourfold axis is that of its largest shift, which is usually a. d33f is along the normal of the film, with the plane across it clamped. A mean is a third of the trace. Stiffnesses are the slopes of the stress in the strained state, and C13 is that of σ3. The effective polar frequency is that at which one vibration with all the Born charges' strength would give the ions' part of the permittivity. The shifts are means along axis 3, for a field or a strain along it, and linearity is tested only there. Coordinations are Hoppe's effective ones.", "known_errors": ["Mean errors of r²SCAN+rVV10 against measurements at room temperature, with marks that were set beforehand: monoclinic and polar fluorites' static permittivity, 17% on 4 values (mark 25%); bulk yttria-stabilised zirconia's static permittivity, 21% on 4 values (mark 20%) and 44% on 1 change with doping, which misses; doped tetragonal and cubic films' static permittivity, 41% on 6 values (mark 25%), which misses; yttria-stabilised zirconia's optical permittivity, 9% on 1 value (mark 10%).", "For HfO2 and its alloys alone, the sizes were off by these amounts: static permittivity −31 to +145% (8 values).", "For ZrO2 and its alloys alone, the sizes were off by these amounts: static permittivity −11 to +27% (6 values); optical permittivity +9% (1 value).", "Laboratories differ by up to about half on these permittivities. Stiffnesses, piezoelectric constants, strained films and uncompensated vacancies weren't checked against measurements.", "Against denser k-meshes, in one or two doped cells, the semilocal permittivities, stiffnesses and e33 moved by 0.2% at most, and the shears' e by under 2%, but the one k-point splits tetragonal HfO2's two equal principal values by up to 6%.", "In 16 polar cells VASP, along our DFT code's patterns of shifts, differed on average by 2.9% in the ions' part of ε33, 3.7% in e33 and 0.6% in C33.", "In 3 doped hafnias, the standard deviation between two or three quasi-random arrangements was 0 to 2% in the monoclinic phase's mean static permittivity, 1 to 5% in the polar one's, 18 to 39% in the tetragonal one's and 7 to 43% in e33.", "In 5 doped zirconias, the standard deviation between two or three quasi-random arrangements was 0 to 1% in the monoclinic phase's mean static permittivity, 1 to 10% in the polar one's, 2 to 7% in the tetragonal one's and 3 to 32% in e33."], "doubts": ["Some of these results are doubtful; see the notes after them."], "phases": {"polar orthorhombic (Pca2₁)": {"not_found": "It relaxed to a structure nearer to the tetragonal phase. It ended 0.38 Å rms from the pure tetragonal phase, with 2 atoms over 0.7 Å from its sites, and 16% of the way to the antipolar phase."}, "tetragonal (P4₂/nmc)": {"orientation": "It has its fourfold axis along the film's normal.", "mean_static_permittivity": {"r²SCAN+rVV10": 26.1, "PBEsol": 27.8}, "static_permittivity_normal_to_the_film": {"r²SCAN+rVV10": 21.3, "PBEsol": 22.5}, "static_permittivity's_principal_values": {"r²SCAN+rVV10": [20.5, 26.2, 31.6], "PBEsol": [21.9, 27.4, 34.1]}, "mean_optical_permittivity": {"r²SCAN+rVV10": 4.7, "PBEsol": 5.11}, "gap_eV": {"r²SCAN+rVV10": 4.31, "PBEsol": 3.81, "HSE06": 5.46}, "lattice_constants_A": {"r²SCAN+rVV10": [5.124, 4.897, 5.17], "PBEsol": [5.113, 4.895, 5.162]}, "share_of_Hf_and_Zr_with_eight_bonds_of_those_that_vacancies_allow": {"r²SCAN+rVV10": 0.43, "PBEsol": 0.43}, "no_value": {"r²SCAN": "Its stress-free polar phase wasn't found, so the film has no plane.", "LDA": "Its stress-free polar phase wasn't found, so the film has no plane."}, "what_explains_them_in_r²SCAN+rVV10": {"angles_deg": [89.4, 90.2, 90.0], "volume_per_cation_site_A3": 32.43, "density_g_per_cm3": 7.803, "by_element": {"Al": {"coordination": 4.3, "bond_A": 1.818, "bader_charge_e": 2.58, "mean_born_charge_e": 3.17, "shift_against_O_pm_per_MV_per_cm": 0.51}, "Hf": {"coordination": 6.5, "bond_A": 2.118, "bader_charge_e": 2.72, "mean_born_charge_e": 5.16, "shift_against_O_pm_per_MV_per_cm": 0.72}, "Zr": {"coordination": 6.7, "bond_A": 2.143, "bader_charge_e": 2.69, "mean_born_charge_e": 5.24, "shift_against_O_pm_per_MV_per_cm": 0.62}, "O": {"coordination": 3.1, "bond_A": 2.078, "bader_charge_e": -1.39, "mean_born_charge_e": -2.55}}, "mean_stress_in_the_plane_GPa": -3.1, "anions'_mean_tetragonal_shift_along_a_b_c_A": [0.05, 0.04, 0.29], "vacancies'_and_guest_anions'_sites": [{"what": "anion vacancy", "bonded_sites": ["Al", "Hf", "Hf", "Zr"], "nearest_dopant_A": 2.1, "nearest_vacancy_A": 3.3}, {"what": "anion vacancy", "bonded_sites": ["Al", "Al", "Hf", "Zr"], "nearest_dopant_A": 2.0, "nearest_vacancy_A": 3.3}], "effective_polar_frequency_per_cm": 278, "ions'_part_of_the_permittivity_33": {"linear": 16.6, "between fields of ±1 MV/cm": 16.7}}}, "monoclinic (P2₁/c)": {"orientation": "It has its long axis (when stress-free) along the film's normal and its twofold axis in the film's plane.", "mean_static_permittivity": {"r²SCAN+rVV10": 18.1, "PBEsol": 18.9}, "static_permittivity_normal_to_the_film": {"r²SCAN+rVV10": 15.4, "PBEsol": 15.9}, "static_permittivity's_principal_values": {"r²SCAN+rVV10": [15.2, 18.1, 21.0], "PBEsol": [15.8, 19.0, 22.0]}, "mean_optical_permittivity": {"r²SCAN+rVV10": 4.59, "PBEsol": 4.98}, "gap_eV": {"r²SCAN+rVV10": 4.3, "PBEsol": 3.75, "HSE06": 5.38}, "lattice_constants_A": {"r²SCAN+rVV10": [5.124, 4.897, 5.29], "PBEsol": [5.113, 4.895, 5.298]}, "no_value": {"r²SCAN": "Its stress-free polar phase wasn't found, so the film has no plane.", "LDA": "Its stress-free polar phase wasn't found, so the film has no plane."}, "what_explains_them_in_r²SCAN+rVV10": {"angles_deg": [98.0, 88.4, 90.0], "volume_per_cation_site_A3": 32.84, "density_g_per_cm3": 7.705, "by_element": {"Al": {"coordination": 5.5, "bond_A": 1.908, "bader_charge_e": 2.6, "mean_born_charge_e": 3.39, "shift_against_O_pm_per_MV_per_cm": 0.48}, "Hf": {"coordination": 6.4, "bond_A": 2.097, "bader_charge_e": 2.7, "mean_born_charge_e": 5.1, "shift_against_O_pm_per_MV_per_cm": 0.43}, "Zr": {"coordination": 6.4, "bond_A": 2.116, "bader_charge_e": 2.67, "mean_born_charge_e": 5.14, "shift_against_O_pm_per_MV_per_cm": 0.43}, "O": {"coordination": 3.2, "bond_A": 2.074, "bader_charge_e": -1.38, "mean_born_charge_e": -2.53}}, "mean_stress_in_the_plane_GPa": -6.7, "vacancies'_and_guest_anions'_sites": [{"what": "anion vacancy", "bonded_sites": ["Al", "Hf", "Hf", "Zr"], "nearest_dopant_A": 2.2, "nearest_vacancy_A": 5.2}, {"what": "anion vacancy", "bonded_sites": ["Al", "Hf", "Zr"], "nearest_dopant_A": 2.1, "nearest_vacancy_A": 5.2}], "effective_polar_frequency_per_cm": 351, "ions'_part_of_the_permittivity_33": {"linear": 10.9, "between fields of ±1 MV/cm": 10.9}}}}, "changes": {"from": "Hf0.5Zr0.5O2 with Al on 12.5% of the cation sites and compensating vacancies on 3.12% of the O sites, as a (001) film at 0% biaxial strain", "the monoclinic phase's static permittivity normal to the film, with its long axis (when stress-free) along the film's normal and its twofold axis in the film's plane": {"r²SCAN+rVV10": -0.1, "PBEsol": -0.3, "methods_agree_on_the_sign": "too close to tell"}}, "r²SCAN+rVV10_structure_of_the_tetragonal_phase": {"cell_A": [[10.247, 0.0, 0.0], [0.0, 9.793, 0.0], [-0.033, 0.108, 10.34]], "fractional_positions": {"Al": "0.9842 0.0081 0.0216; 0.4834 0.2495 0.2164; 0.5303 0.4565 0.5111; 0.7740 0.7552 0.4839", "Hf": "0.0162 0.4956 0.0093; 0.2294 0.7666 0.0028; 0.4972 0.4992 0.9888; 0.7514 0.2546 0.0082; 0.2655 0.4967 0.2597; 0.7611 0.4988 0.2363; 0.2631 0.2611 0.5085; 0.2500 0.7590 0.4668; 0.5317 0.9652 0.5195; 0.7559 0.2625 0.4870; 0.0261 0.7460 0.7407; 0.2671 0.9746 0.7187; 0.2428 0.4818 0.7574; 0.7640 0.9853 0.7623", "Zr": "0.2247 0.2245 0.9882; 0.4784 0.9925 0.9843; 0.7611 0.7631 0.0123; 0.0150 0.2493 0.2551; 0.9994 0.7560 0.2504; 0.2726 0.0359 0.2664; 0.4938 0.7721 0.2295; 0.7441 0.0129 0.2621; 0.0001 0.0145 0.5130; 0.9924 0.5059 0.5022; 0.9842 0.2443 0.7546; 0.5022 0.2382 0.7629; 0.5236 0.7396 0.7538; 0.7604 0.5177 0.7605", "O": "0.1271 0.1155 0.1468; 0.1486 0.3756 0.1122; 0.1463 0.6297 0.1466; 0.0738 0.8646 0.0839; 0.3833 0.1446 0.1097; 0.4220 0.4121 0.1742; 0.3971 0.6558 0.0683; 0.3428 0.8946 0.1237; 0.6453 0.1896 0.1950; 0.6575 0.4196 0.0790; 0.6433 0.6562 0.1658; 0.6029 0.9220 0.1266; 0.8684 0.1117 0.1081; 0.8947 0.3681 0.1397; 0.8928 0.6215 0.1085; 0.8415 0.8582 0.1765; 0.1392 0.1248 0.4046; 0.1424 0.3728 0.3601; 0.1088 0.6297 0.3914; 0.1485 0.8743 0.3328; 0.3795 0.1958 0.3459; 0.3659 0.4405 0.4546; 0.3654 0.6593 0.3338; 0.3955 0.9104 0.3762; 0.6508 0.0933 0.4295; 0.6391 0.4265 0.3786; 0.6346 0.8283 0.3792; 0.8878 0.1299 0.3590; 0.8898 0.3797 0.3819; 0.8445 0.6348 0.3636; 0.8915 0.8748 0.4198; 0.1250 0.1228 0.6636; 0.1047 0.3757 0.6121; 0.1621 0.6294 0.6353; 0.1423 0.8784 0.5859; 0.3679 0.0882 0.5800; 0.3472 0.3341 0.6764; 0.3930 0.8195 0.6146; 0.5833 0.0589 0.6961; 0.5896 0.3054 0.5893; 0.6000 0.5812 0.6208; 0.6750 0.8377 0.6188; 0.8636 0.1343 0.6051; 0.8497 0.3875 0.6323; 0.8844 0.6494 0.6052; 0.9224 0.9059 0.6802; 0.0611 0.1264 0.9134; 0.1198 0.3629 0.8629; 0.1361 0.6155 0.8910; 0.1424 0.8711 0.8428; 0.3410 0.1087 0.8558; 0.3660 0.3640 0.9207; 0.4012 0.5901 0.8079; 0.3824 0.8531 0.8662; 0.5867 0.1545 0.9409; 0.6210 0.3850 0.8355; 0.6377 0.6301 0.8954; 0.6295 0.8772 0.8770; 0.8159 0.1649 0.8376; 0.8773 0.3991 0.8943; 0.8816 0.6599 0.8566; 0.8655 0.9168 0.9279"}}, "notes_on_the_results": {"doubts": ["In every method the tetragonal cell has distorted with the cell's own period, and only 43% of the Hf and Zr that could have eight bonds keep them. That can halve its permittivity."]}, "run_times": ["one phase's search with PET-MAD, and its r²SCAN+rVV10 relaxations in our DFT code, 3 runs (94 atoms): 1,389 to 1,976 s each on 4 vCPUs (AMD EPYC).", "one phase's search with PET-MAD, and its r²SCAN+rVV10 relaxations in our DFT code, 3 runs (94 atoms): 2,307 to 4,820 s each on 8 vCPUs (AMD EPYC).", "one phase's r²SCAN+rVV10 relaxations in our DFT code as a clamped film, with starts and steps from PET-MAD, 3 runs (94 atoms): 287 to 709 s each on 8 vCPUs (AMD EPYC, Intel Xeon).", "r²SCAN+rVV10 relaxations and responses to fields and strains, for 2 phases, in our DFT code (94 atoms): 2,343 s on 16 vCPUs (AMD EPYC).", "the phases relaxed again in r²SCAN, in our DFT code, with steps from PET-MAD (94 atoms): 436 s on 8 vCPUs (Intel Xeon).", "the phases relaxed again in PBEsol, in our DFT code, with steps from PET-MAD (94 atoms): 103 s on 8 vCPUs (AMD EPYC).", "PBEsol relaxations and responses to fields and strains, for 2 phases, in our DFT code (94 atoms): 436 s on 16 vCPUs (AMD EPYC).", "the phases relaxed again in LDA, in our DFT code, with steps from PET-MAD (94 atoms): 217 s on 8 vCPUs (AMD EPYC).", "HSE06 single points in our DFT code, with a search for lower electronic states (94 atoms): 20 s on one H100."]}